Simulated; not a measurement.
{"formula": "ScRuRhIn", "space_group": "Pmmm", "property": "plasma frequency and Fermi velocity", "method": {"name": "r²SCAN", "program": "The DFT code and BoltzTraP2 26.3.1", "known_error": "In our tests on 28 metals, its plasma frequencies missed the measured ones by 13% in the median and were mostly too high, most of all in the magnets Fe and FeSn, at 1.7 and 2.6 times the measured."}, "notes": ["BoltzTraP2 interpolated the bands from 498 irreducible k-points. The sums over the Fermi surface are at 300 K, without spin–orbit coupling. The plasma frequency is Drude's, unscreened. All electrons are taken to have one mean free path λ, which isn't calculated. Correlations that make electrons heavier are left out."], "values": {"plasma_frequency_eV": 4.63, "rms_fermi_velocity_1e5_m_per_s": 5.43, "resistivity_times_mean_free_path_1e-16_ohm_m2": 13.1, "lowest_plasma_frequency_eV": 4.51, "highest_plasma_frequency_eV": 4.83, "resistivity_times_mean_free_path_along_best_axis_1e-16_ohm_m2": 12.6, "resistivity_times_mean_free_path_along_worst_axis_1e-16_ohm_m2": 13.9}, "structure": {"cell": {"a": 3.282, "b": 4.444, "c": 4.467}, "sites": [["Sc", "1a", 0, 0, 0], ["Ru", "1f", 0.5, 0.5, 0], ["Rh", "1d", 0.5, 0, 0.5], ["In", "1g", 0, 0.5, 0.5]], "relaxed_in": "r²SCAN", "starting_structure": "a calculated one from the Alexandria database"}, "ground_state": {"method": "r²SCAN", "program": "dft", "energy_above_hull_meV_per_atom": 1, "magnetic_order": "none"}, "notes_on_the_results": {"notes": ["The plasma frequency is 4.83 eV along c, 4.53 along a and 4.51 along b, with a root mean square of 4.63. On their own k-mesh, these sums have 0.45 states per eV and atom at the Fermi level.", "The resistivity times λ is 12.6 × 10⁻¹⁶ Ω m² along a, 12.8 along c and 13.9 along b, with a harmonic mean of 13.1."]}, "run_times": {"this_property": ["r²SCAN single point with band energies, 3 runs (4 atoms, 686 k-points): from 12 s (bands at 200 k-points) to 14 s (bands at 320 k-points) on 4 vCPUs (AMD EPYC), summing to 38 s.", "BoltzTraP2, band interpolation and Boltzmann transport, 2 runs (4 atoms): 6 s (4 bands, 200 irreducible k-points) and 7 s (5 bands, 498 irreducible k-points) on 4 vCPUs (AMD EPYC).", "Together these used 3.4 vCPU-minutes."]}}